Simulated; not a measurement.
{"formula": "Au8Al2Sn", "space_group": "C2/m", "property": "Bader charges", "method": {"name": "r²SCAN, with Bader's analysis of the density", "program": "our DFT code", "known_error": "In our tests on over 100 crystals, our DFT code's and VASP's mean charges of an element differed by 0.01 e in the median, and by about 0.3 e at most, in perchlorates, where our DFT code's match a calculation with all the electrons."}, "notes": ["Sites are numbered by element in the order of the structure's list, and are given only where an element's atoms differ by 0.05 e or more.", "A Bader charge is not an oxidation state: in a salt it's usually smaller, and in an alloy it also counts how the atoms share the space.", "Our own script averages the atoms' charges, and gives any maximum of the density on a bond between two like atoms of a non-metal or metalloid to those atoms.", "Electrons between the atoms, as in an electride, count as an atom's unless the density has a maximum there.", "The values leave out spin–orbit coupling."], "values": {"mean_charges_e": {"Au": -0.6, "Al": 1.99, "Sn": 0.78}, "charges_of_unlike_sites_e": {"Au1": -0.39, "Au2": -0.57, "Au3": -0.95, "Au4": -0.47}, "mean_basin_volumes_Å3": {"Au": 20.8, "Al": 6.2, "Sn": 19.0}}, "structure": {"cell": {"a": 16.183, "b": 3.812, "c": 6.651, "beta": 105.24}, "sites": [["Au", "4i", 0.0919, 0, 0.4411], ["Au", "4i", 0.1767, 0, 0.9386], ["Au", "4i", 0.3194, 0, 0.7309], ["Au", "4i", 0.4522, 0, 0.2756], ["Al", "4i", 0.2959, 0, 0.3305], ["Sn", "2a", 0, 0, 0]], "relaxed_in": "r²SCAN", "starting_structure": "a calculated one from the Alexandria database"}, "ground_state": {"method": "r²SCAN", "program": "our DFT code", "energy_above_hull_meV_per_atom": 44, "magnetic_order": "none"}, "run_times": {"this_property": ["Our DFT code, r²SCAN single point with Bader charges (11 atoms, 450 k-points): 19 s on 16 vCPUs (AMD EPYC)."]}}